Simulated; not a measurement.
{"formula": "Ba3Bi2FeO9", "space_group": "P-3m1", "property": "plasma frequency and Fermi velocity", "method": {"name": "r²SCAN+U (U = 2.5 eV on Fe)", "program": "The DFT code and BoltzTraP2 26.3.1", "known_error": "In our tests on 28 metals, its plasma frequencies missed the measured ones by 13% in the median and were mostly too high, most of all in the magnets Fe and FeSn, at 1.7 and 2.6 times the measured."}, "notes": ["BoltzTraP2 interpolated the bands from 140 irreducible k-points. The sums over the Fermi surface are at 300 K, without spin–orbit coupling, averaged over magnetic domains. The plasma frequency is Drude's, unscreened. All electrons are taken to have one mean free path λ, which isn't calculated. Correlations that make electrons heavier are left out.", "These figures depend on the U, and this method can leave a real Mott insulator metallic.", "These are the figures of the magnetic order that is given, and can change much with that order.", "The remaining notes are on the crystal's structure and ground state.", "A non-collinear magnetic order, of which none was calculated, may be lower.", "r²SCAN+U can choose the wrong magnetic order, or give one to a crystal that really has none."], "caution": "The crystal's structure or ground state is in some doubt; see the notes after the results.", "structure": {"cell": {"a": 5.947, "c": 7.312}, "sites": [["Ba", "1a", 0, 0, 0], ["Ba", "2d", "1/3", "2/3", 0.3386], ["Bi", "2d", "1/3", "2/3", 0.8208], ["Fe", "1b", 0, 0, 0.5], ["O", "3e", 0.5, 0, 0], ["O", "6i", 0.1606, 0.8394, 0.6595]], "relaxed_in": "r²SCAN+U (U = 2.5 eV on Fe)", "starting_structure": "a calculated one from the Alexandria database"}, "values": {"plasma_frequency_eV": 1.9, "rms_fermi_velocity_1e5_m_per_s": 5.18, "resistivity_times_mean_free_path_1e-16_ohm_m2": 75.4, "lowest_plasma_frequency_eV": 1.16, "highest_plasma_frequency_eV": 2.18, "resistivity_times_mean_free_path_along_best_axis_1e-16_ohm_m2": 59.3, "resistivity_times_mean_free_path_along_worst_axis_1e-16_ohm_m2": 165}, "ground_state": {"method": "r²SCAN+U", "program": "dft", "energy_above_hull_meV_per_atom": 12, "magnetic_order": "antiferromagnetic"}, "notes_on_the_results": {"notes": ["The plasma frequency is 2.18 eV in the ab plane and 1.16 along c, with a root mean square of 1.90. On their own k-mesh, these sums have 0.077 states per eV and atom at the Fermi level.", "The resistivity times λ is 59.3 × 10⁻¹⁶ Ω m² in the ab plane and 165 along c, with a harmonic mean of 75.4.", "The remaining notes are on the crystal's structure and ground state.", "In its magnetic order, a distortion shifts atoms by up to 0.01 Å, which is averaged out in the structure that is given.", "The crystal comes out as a metal with its U, which suits insulators: a U favours moments, and an order of charges or orbitals that would open a gap can be missed."]}, "run_times": {"this_property": ["r²SCAN+U single point with band energies, 3 runs (30 atoms, 210 k-points, spin-polarised): from 81 s (bands at 56 k-points) to 2.6 min (bands at 320 k-points) on 16 vCPUs (AMD EPYC), summing to 6.2 min.", "BoltzTraP2, band interpolation and Boltzmann transport, 2 runs (30 atoms, 4 bands): 4 s (56 irreducible k-points) and 4 s (140 irreducible k-points) on 4 vCPUs (AMD EPYC).", "Together these used 1.7 vCPU-hours."]}}